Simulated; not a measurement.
{"title": "H(g) + NH₂* → NH* + H₂(g), at a surface Si atom on otherwise H-covered 4H-SiC(11-20)", "sort": "abstraction by a radical", "process": "epitaxy on 4H-SiC from the vapour, or its doping, pretreatment or contamination", "equation": "H(g) + NH₂* → NH* + H₂(g)", "surface": "H-covered 4H-SiC(11-20): the unreconstructed a-plane. Each dangling bond bears H, except at the reacting site. The site is two bonded surface atoms (Si and C), of which the first bears NH₂ and the second H. The step takes place at the first of those two atoms. In the equation, * marks a group on the surface.", "molecules": ["atomic hydrogen"], "series": [{"series": "abstraction by a radical, as the reaction changes (crystal: 4H-SiC; face: (11-20); cover of the other sites: H; other atom's group: H; at a surface Si atom)", "what_changes": "the reaction", "here": "H(g) + NH₂* → NH* + H₂(g)"}, {"series": "abstraction by a radical, as the face changes (reaction: H(g) + NH₂* → NH* + H₂(g); crystal: 4H-SiC; cover of the other sites: H; other atom's group: H)", "what_changes": "the face", "here": "(11-20), at a surface Si atom"}], "method": {"slab": "The slab has 5 atomic layers, and was built at the bulk's r²SCAN+rVV10 lattice constants. Its lowest layer is held, as is the underside's ending of H. The top's reconstruction and cover were chosen, and weren't tested against others. For this record DFT relaxed all but the 32 held atoms of the slab's 114 (Si₄₀C₄₀H₃₃N), in a periodic cell of 10.65 by 10.07 Å at 90° (1.07 nm²) that is 22.5 Å high.", "dft": "Plane-wave PAW DFT in our DFT code, with a cutoff of 510 eV (around which the plane waves fade out), a 2×2 mesh of k-points shifted from Γ by 0.5 and 0.5 of a step, Gaussian smearing of 0.02 eV and a dipole correction. Each gas is one molecule in a box, at the same cutoff. Structures were converged on r²SCAN+rVV10's own forces, to 0.03 eV/Å unless a doubt says otherwise, by our optimiser, in which a learned potential only chooses the next point. Each energy is then a single point with a search for lower electronic states, magnetic ones included. The values in HSE06-D3(BJ), rev-vdW-DF2, RPBE and ωB97M-V are such single points on r²SCAN+rVV10's structures, and not those methods' own minima or saddles. RPBE has no dispersion term, so can put a state that dispersion binds, as it does a large adsorbed molecule, far too high.", "search": "Paths were searched with the potential PET-MAD (PET-MAD-S 1.6, learned from r²SCAN without spin), with D3(BJ) added. From 2 choices of reacting atoms it relaxed 98 poses with the bonds half made, tried to climb from 6 of them to saddles, and drove the bonds from 26 other starts, and found 1 path. One of the lowest paths was then tried in DFT. Each saddle has a negative curvature in DFT, and was followed down on both sides. A lower path, or another reaction altogether, may exist. Any barrier between the gas and the path's start wasn't searched for in DFT.", "clusters": "A value “on a cluster” is the slab's in ωB97M-V, plus the named method's less ωB97M-V's on H6NSi, which is cut from each structure around the reacting atoms, with H on its 3 cut bonds. A gas is its own cluster. Those runs are our DFT code's, all-electron and scalar-relativistic, with the functionals in x2c-TZVPPall with added diffuse functions, and with no counterpoise correction. CCSD(T) is on restricted Hartree–Fock orbitals, with a frozen core and frozen natural orbitals, in x2c-TZVPPall, and MP2 adds the step to x2c-QZVPPall with diffuse functions, without extrapolating. Whatever the cluster leaves out, such as most of a molecule's binding by dispersion, stays the hybrid's. As a test of the cut, the change from r²SCAN+rVV10 to ωB97M-V in the barrier differs by 0.02 eV between cluster and slab, or 4% of that value.", "zero_point_terms": "They are harmonic, from the vibrations of 5 atoms at and around the reacting bonds, with all the others held. Each is for r²SCAN+rVV10's own states, and needn't suit a method whose value is between others.", "warnings": "The optimiser's points go through the program's interface for dynamics, which can warn of a trajectory's energy whenever the search jumps to an unrelated structure. A real change of electronic state at a given structure shows against its single point, and is then listed as a doubt."}, "known_errors": ["This sort of step missed our check against measurements. Against 3 measured activation energies for an H atom to take hydrogen from silicon or diamond, with zero-point terms added and the lowest of our mechanisms for each, r²SCAN+rVV10 was off by 0.15 eV on average (131% of their mean size), and too low in each. Most of that error is diamond's, as silicon has almost no barrier.", "In 94 random steps of this kind, a second search with two to four times the tries found a path more than 0.1 eV lower, or one with no barrier, in 6, where barriers averaged 1.0 eV. Six slower ones hadn't ended, and neither search can find a mechanism that wasn't among its routes.", "On our structures, mostly of non-metals, VASP's single points repeated 133 of r²SCAN+rVV10's barriers to 0.008 eV on average (1% of their mean size), and 159 reaction energies to 0.012 eV (1%). A finer k-mesh moved such values by under 0.01 eV on average (under 1%), and by 0.17 eV at most.", "Energies are electronic ones, extrapolated to no smearing, with no zero-point, thermal or entropy terms and no spin–orbit coupling. They hold for this slab and coverage, and the slab's size wasn't varied for this case."], "reacting_bonds": {"site_and_mechanism": "the radical bonds to the H atom", "bonds_to_form": ["H115–H113"], "bonds_to_break": ["N112–H113"]}, "outcome": "One saddle was found on the path.", "values": [{"quantity": "barrier", "definition": "The energy of the saddle less that of the path's start. That minimum lies above the reactants apart in ωB97M-V, so there the rise from the gas is larger.", "eV": {"r²SCAN+rVV10": 0.47, "CCSD(T) on a cluster": 0.69, "HSE06-D3(BJ)": 0.56, "rev-vdW-DF2": 0.36, "RPBE": 0.34, "ωB97M-V": 0.63}, "agreement": "The slab's 4 methods with dispersion span 0.27 eV, or 57% of r²SCAN+rVV10's value.", "zero_point_term_to_add_eV": {"r²SCAN+rVV10": -0.08}}, {"quantity": "saddle's energy from the gas", "definition": "The energy of the saddle less that of the reactants apart. It's negative where the saddle lies below the gas's level.", "eV": {"r²SCAN+rVV10": 0.35, "CCSD(T) on a cluster": 0.7, "HSE06-D3(BJ)": 0.55, "rev-vdW-DF2": 0.24, "RPBE": 0.44, "ωB97M-V": 0.68}, "agreement": "The slab's 4 methods with dispersion agree on the sign, and span 0.44 eV, or 126% of r²SCAN+rVV10's value. RPBE, without dispersion, has the same sign as r²SCAN+rVV10.", "zero_point_term_to_add_eV": {"r²SCAN+rVV10": -0.03}}, {"quantity": "reverse barrier", "definition": "The energy of the saddle less that of the path's end.", "eV": {"r²SCAN+rVV10": 0.29, "CCSD(T) on a cluster": 0.5, "HSE06-D3(BJ)": 0.31, "rev-vdW-DF2": 0.26, "RPBE": 0.4, "ωB97M-V": 0.45}, "agreement": "The slab's 4 methods with dispersion span 0.19 eV, or 66% of r²SCAN+rVV10's value.", "zero_point_term_to_add_eV": {"r²SCAN+rVV10": 0.01}}, {"quantity": "largest rise", "definition": "Each method's own largest rise from one state to a later one, between the reactants and the products, among the states that it calculated. In r²SCAN+rVV10 it's from the path's start to the saddle.", "eV": {"r²SCAN+rVV10": 0.47, "CCSD(T) on a cluster": 0.7, "HSE06-D3(BJ)": 0.56, "rev-vdW-DF2": 0.36, "RPBE": 0.44, "ωB97M-V": 0.68}, "agreement": "The slab's 4 methods with dispersion span 0.32 eV, or 68% of r²SCAN+rVV10's value.", "zero_point_term_to_add_eV": {"r²SCAN+rVV10": -0.08}}, {"quantity": "adsorption energy", "definition": "The energy of the path's start less that of the reactants apart. It's negative where the gas binds, before it reacts. Only places near the reacting sites were searched.", "eV": {"r²SCAN+rVV10": -0.11, "CCSD(T) on a cluster": 0.01, "HSE06-D3(BJ)": -0.01, "rev-vdW-DF2": -0.12, "RPBE": 0.09, "ωB97M-V": 0.05}, "agreement": "The slab's 4 methods with dispersion disagree on the sign, and span 0.17 eV, or 155% of r²SCAN+rVV10's value. RPBE, without dispersion, has the opposite sign to r²SCAN+rVV10.", "zero_point_term_to_add_eV": {"r²SCAN+rVV10": 0.04}}, {"quantity": "reaction energy", "definition": "The energy of the products apart less that of the reactants apart. It's negative where the step releases energy. The surface after was relaxed from this path's end, and may not be in its lowest form.", "eV": {"r²SCAN+rVV10": 0.11, "CCSD(T) on a cluster": 0.27, "HSE06-D3(BJ)": 0.32, "rev-vdW-DF2": 0.03, "RPBE": 0.01, "ωB97M-V": 0.3}, "agreement": "The slab's 4 methods with dispersion agree on the sign, and span 0.29 eV, or 264% of r²SCAN+rVV10's value.", "zero_point_term_to_add_eV": {"r²SCAN+rVV10": -0.09}}, {"quantity": "reaction energy before anything leaves", "definition": "The energy of the path's end less that of the reactants apart.", "eV": {"r²SCAN+rVV10": 0.06, "CCSD(T) on a cluster": 0.2, "HSE06-D3(BJ)": 0.24, "rev-vdW-DF2": -0.03, "RPBE": 0.03, "ωB97M-V": 0.23}, "agreement": "The slab's 4 methods with dispersion lie on both sides of zero, and span 0.27 eV.", "zero_point_term_to_add_eV": {"r²SCAN+rVV10": -0.05}}, {"quantity": "desorption energy of what leaves", "definition": "The energy of the products apart less that of the path's end. It includes the surface's relaxation afterwards, and no barrier to it was searched for.", "eV": {"r²SCAN+rVV10": 0.05, "CCSD(T) on a cluster": 0.07, "HSE06-D3(BJ)": 0.08, "rev-vdW-DF2": 0.06, "RPBE": -0.02, "ωB97M-V": 0.07}, "agreement": "The slab's 4 methods with dispersion agree on the sign, and span 0.03 eV.", "zero_point_term_to_add_eV": {"r²SCAN+rVV10": -0.04}}], "rate_constants": {"about": "log₁₀ of rates in s⁻¹ over one saddle at one site, by harmonic transition-state theory. Each takes its method's energies, and r²SCAN+rVV10's quantum vibrations of the atoms that the zero-point terms cover, with those under 50 cm⁻¹ raised to that. The spread is that of the methods with dispersion. It isn't the whole error, since tunnelling, other paths, anharmonic motion and the other atoms' entropy are left out. None is given where a barrier is too low for the theory, or from a molecule that the method binds by under 3kT. They haven't been checked against measurements, and aren't rates of growth or etching.", "tables": [{"of": "From the gas over the saddle. It's for a free site and an ideal gas at 1 Torr, and holds while adsorbed molecules mostly desorb again. None is given where they would mostly fill the site.", "rates": [{"celsius": 1100, "log10_per_second": {"r²SCAN+rVV10": 4.0, "CCSD(T) on a cluster": 2.7, "HSE06-D3(BJ)": 3.3, "rev-vdW-DF2": 4.4, "RPBE": 3.7, "ωB97M-V": 2.8}, "spread_in_decades": 1.7}, {"celsius": 1350, "log10_per_second": {"r²SCAN+rVV10": 4.2, "CCSD(T) on a cluster": 3.1, "HSE06-D3(BJ)": 3.6, "rev-vdW-DF2": 4.5, "RPBE": 3.9, "ωB97M-V": 3.2}, "spread_in_decades": 1.4}, {"celsius": 1600, "log10_per_second": {"r²SCAN+rVV10": 4.3, "CCSD(T) on a cluster": 3.4, "HSE06-D3(BJ)": 3.8, "rev-vdW-DF2": 4.6, "RPBE": 4.1, "ωB97M-V": 3.5}, "spread_in_decades": 1.2}]}]}, "states": {"about": "All of these are r²SCAN+rVV10's, unless a key names another method. An atom's number is its place in the cell, and a bonded neighbour is any atom within about 1.3 times the sum of the covalent radii, which at a saddle can be a mere contact. Energies count from the surface before the step, with any arriving gas far away. An imaginary wavenumber is from DFT's curvature along a direction that the optimiser's model gave, so its size is a lower limit. Stiff vibrations are the harmonic ones above 1300 cm⁻¹, of the atoms around the reacting bonds alone. Atoms' moments are Hirshfeld's. A slab's gap and edges are those of the whole thin slab at its k-points, surface states and underside included, so they aren't the material's own. Those points omit Γ, so they can overstate even the slab's gap, and serve only to compare states. Where a molecule has no bound empty level, its LUMO is a state of its box. The dipole is the whole cell's, and is positive where its positive end is on top.", "in_order": [{"state": "the surface before the step", "is": "a minimum", "lengths_Å": {"N112–H113": 1.01}, "stiff_vibrations_per_cm": [1569, 3555, 3650], "bonded_neighbours_Å": {"N112": "H114 1.01, H113 1.01, Si9 1.73", "H113": "N112 1.01"}, "bader_charges_e": {"N112": -1.56, "H113": 0.39}, "gap_eV": {"r²SCAN+rVV10": 3.94, "HSE06-D3(BJ)": 4.52}, "band_edges_from_the_vacuum_eV": {"r²SCAN+rVV10": {"highest_filled": -5.33, "lowest_empty": -1.39}, "HSE06-D3(BJ)": {"highest_filled": -5.73, "lowest_empty": -1.21}}, "dipole_e_Å": 0.15}, {"state": "the arriving gas", "is": "an atom of H", "bonded_neighbours_Å": {"H115": "none"}, "bader_charges_e": {"H115": 0.0}, "moments_muB": {"molecule": 1.0, "H115": 1.0}}, {"state": "the path's start", "is": "a minimum", "energy_eV": -0.11, "lengths_Å": {"H115–H113": 2.41, "N112–H113": 1.01}, "stiff_vibrations_per_cm": [1563, 3567, 3664], "bonded_neighbours_Å": {"N112": "H114 1.01, H113 1.01, Si9 1.73", "H113": "N112 1.01", "H115": "none"}, "bader_charges_e": {"N112": -1.54, "H113": 0.4, "H115": -0.05}, "moments_muB": {"cell": 1.0, "H115": 0.79}, "gap_eV": {"r²SCAN+rVV10": 2.87, "HSE06-D3(BJ)": 3.83}, "dipole_e_Å": 0.07}, {"state": "the saddle", "is": "a saddle", "energy_eV": 0.35, "lengths_Å": {"H115–H113": 0.87, "N112–H113": 1.36}, "angles_deg": {"N112–H113–H115": 163}, "imaginary_wavenumber_per_cm": 1023, "stiff_vibrations_per_cm": [2195, 3449], "bonded_neighbours_Å": {"N112": "H114 1.02, Si9 1.77", "H113": "H115 0.87", "H115": "H113 0.87"}, "bader_charges_e": {"N112": -1.3, "H113": 0.19, "H115": -0.08}, "moments_muB": {"cell": 1.0, "N112": 0.52, "H115": 0.28}, "gap_eV": {"r²SCAN+rVV10": 1.47, "HSE06-D3(BJ)": 2.25}, "dipole_e_Å": -0.01}, {"state": "the path's end", "is": "a minimum", "energy_eV": 0.06, "lengths_Å": {"H115–H113": 0.74, "N112–H113": 3.72}, "stiff_vibrations_per_cm": [3432, 4394], "bonded_neighbours_Å": {"N112": "H114 1.02, Si9 1.75", "H113": "H115 0.74", "H115": "H113 0.74"}, "bader_charges_e": {"N112": -1.22, "H113": 0.0, "H115": 0.0}, "moments_muB": {"cell": -1.0, "N112": -0.77}, "gap_eV": {"r²SCAN+rVV10": 1.36, "HSE06-D3(BJ)": 2.21}, "dipole_e_Å": 0.03}, {"state": "the surface after the step", "is": "a minimum", "stiff_vibrations_per_cm": [3435], "bonded_neighbours_Å": {"N112": "H114 1.02, Si9 1.75"}, "bader_charges_e": {"N112": -1.22}, "moments_muB": {"cell": -1.0, "N112": -0.76}, "gap_eV": {"r²SCAN+rVV10": 1.35, "HSE06-D3(BJ)": 2.2}, "band_edges_from_the_vacuum_eV": {"r²SCAN+rVV10": {"highest_filled": -5.54, "lowest_empty": -4.18}, "HSE06-D3(BJ)": {"highest_filled": -5.92, "lowest_empty": -3.72}}, "dipole_e_Å": 0.03}, {"state": "the leaving gas", "is": "a molecule of H₂", "lengths_Å": {"H115–H113": 0.74}, "stiff_vibrations_per_cm": [4427], "bonded_neighbours_Å": {"H113": "H115 0.74", "H115": "H113 0.74"}, "bader_charges_e": {"H113": 0.0, "H115": 0.0}, "homo_lumo_gap_eV": {"r²SCAN+rVV10": 10.91, "HSE06-D3(BJ)": 11.49}}]}, "structures": {"about": "Positions in Å of the reacting groups and the atoms that hold them, with the vacuum along +z. The slab is periodic in its plane, so two bonded atoms may be printed a cell apart. The minima and saddles are r²SCAN+rVV10's.", "the path's start": "Si9 4.47 5.07 13.38; N112 3.79 4.64 14.91; H113 4.11 3.86 15.45; H114 3.32 5.33 15.49; H115 5.60 5.61 16.14", "the saddle": "Si9 4.46 5.07 13.36; N112 3.71 4.48 14.85; H113 4.69 4.45 15.79; H114 3.12 5.18 15.29; H115 5.31 4.68 16.36", "the path's end": "Si9 4.46 5.05 13.34; N112 3.66 4.61 14.83; H113 6.72 3.33 16.51; H114 4.27 4.78 15.64; H115 7.19 3.85 16.75"}, "run_times": ["relaxations with the learned potential PET-MAD and D3(BJ) (114 atoms): 66 s on 8 vCPUs (Intel Xeon).", "search for the step's paths with the learned potential PET-MAD and D3(BJ) (115 atoms): 4,215 s on 16 vCPUs (AMD EPYC).", "r²SCAN+rVV10 relaxation in our DFT code, with the learned potential PET-MAD choosing the steps, 3 runs (113 to 115 atoms): 63 to 127 s each on 16 vCPUs (AMD EPYC, Intel Xeon 6975P-C).", "r²SCAN+rVV10 single point in our DFT code, with a search for lower electronic states, 6 runs (113 to 115 atoms): 69 to 448 s each on 16 vCPUs (AMD EPYC, Intel Xeon).", "r²SCAN+rVV10 relaxation of a molecule in our DFT code, with the learned potential PET-MAD choosing the steps, 2 runs (1 to 2 atoms): 20 to 35 s each on 8 vCPUs (AMD EPYC, Intel Xeon).", "r²SCAN+rVV10 single point of a molecule in our DFT code, with a search for lower electronic states, 2 runs (1 to 2 atoms): 24 to 34 s each on 8 vCPUs (AMD EPYC, Intel Xeon).", "r²SCAN+rVV10 search for saddles and their ends in our DFT code, with the learned potential PET-MAD choosing the steps (115 atoms): 1,243 s on 16 vCPUs (AMD EPYC).", "rev-vdW-DF2 single point of a molecule in our DFT code, with a search for lower electronic states, 2 runs (1 to 2 atoms): 10 to 17 s each on 8 vCPUs (AMD EPYC, Intel Xeon).", "RPBE single point of a molecule in our DFT code, with a search for lower electronic states, 2 runs (1 to 2 atoms): 7 to 10 s each on 8 vCPUs (AMD EPYC, Intel Xeon).", "HSE06-D3(BJ) single point of a molecule in our DFT code, with a search for lower electronic states, 2 runs (1 to 2 atoms): 8 to 16 s each on 8 vCPUs (AMD EPYC, Intel Xeon).", "ωB97M-V single point of a molecule in our DFT code, with a search for lower electronic states, 2 runs (1 to 2 atoms): 18 to 52 s each on 8 vCPUs (AMD EPYC, Intel Xeon).", "rev-vdW-DF2 single point in our DFT code, with a search for lower electronic states (114 atoms): 35 s on 16 vCPUs (AMD EPYC).", "RPBE single point in our DFT code, with a search for lower electronic states (114 atoms): 70 s on 16 vCPUs (Intel Xeon).", "HSE06-D3(BJ) single point in our DFT code, with a search for lower electronic states (114 atoms): 582 s on 16 vCPUs (Intel Xeon).", "ωB97M-V single point in our DFT code, with a search for lower electronic states (114 atoms): 1,421 s on 16 vCPUs (Intel Xeon).", "rev-vdW-DF2 single points on 4 structures in our DFT code, with a search for lower electronic states (115 atoms): 248 s on 16 vCPUs (AMD EPYC).", "RPBE single points on 4 structures in our DFT code, with a search for lower electronic states (115 atoms): 348 s on 16 vCPUs (Intel Xeon).", "HSE06-D3(BJ) single points on 4 structures in our DFT code, with a search for lower electronic states (115 atoms): 1,997 s on 16 vCPUs (Intel Xeon).", "ωB97M-V single points on 4 structures in our DFT code, with a search for lower electronic states (115 atoms): 4,840 s on 16 vCPUs (AMD EPYC).", "r²SCAN+rVV10 force constants by finite differences in our DFT code, 5 runs (113 to 115 atoms): 168 to 1,183 s each on 16 vCPUs (AMD EPYC, Intel Xeon).", "r²SCAN+rVV10 force constants by finite differences in our DFT code, 2 runs (1 to 2 atoms): 24 to 43 s each on 8 vCPUs (AMD EPYC, Intel Xeon).", "single points of a molecule or a capped cluster in HSE06-D3(BJ), ωB97M-V, r²SCAN+rVV10, in a triple-zeta basis, in our DFT code, 7 runs (1 to 8 atoms): 3 to 9 s each on 8 vCPUs (AMD EPYC).", "CCSD(T) of a molecule or a capped cluster in a triple-zeta basis, with MP2 in a quadruple-zeta one, in our DFT code, 7 runs (1 to 8 atoms): 2 to 21 s each on 8 vCPUs (AMD EPYC)."]}